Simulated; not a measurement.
{"material": "amorphous Si₆₂H₂₄N₇O₇ at 2.115 g/cm³", "nominal_atomic_percent": {"H": 24.0, "N": 7.0, "O": 7.0, "Si": 62.0}, "how_its_cells_were_made": "Learned potentials (NEPs) cooled 6 melts of about 118 atoms (starting temperature 2200 to 2500 K) at 4.9 to 22 K/ps, at the stated density. Of several coolings of each, the amorphous one of lowest energy was annealed by the learned potential PET-MAD. The amorphous ones were 5 from NEP89 and 1 from the NEP fitted to PBEsol. VASP, in r²SCAN+rVV10 without spin, then relaxed each glass's atoms at 0 K. Springs hindered gas molecules from forming while it was hot, and O from bonding to C or H. The density is an input. So fast a quench leaves far more dangling bonds than a real film has, and the composition may really crystallise or unmix.", "caution": "Some of these results are doubtful; see the notes after them.", "remarks": ["The cells together hold free molecules, which a real film might lose: 1 H3N."], "cell": "Number 3 of 6. One cell's values scatter about the glass's.", "atoms_in_the_cell": {"H": 28, "N": 8, "O": 8, "Si": 73}, "structure": {"method": "A learned potential's quench, last relaxed in r²SCAN+rVV10 by our DFT code.", "cubic_cell_side_angstrom": 12.21, "positions_angstrom": {"H": [[11.84, 1.76, 11.61], [8.15, 1.04, 4.85], [7.23, 10.85, 2.85], [1.74, 11.79, 1.49], [8.21, 10.55, 8.96], [0.49, 2.34, 3.96], [4.83, 2.57, 1.52], [0.07, 0.61, 2.36], [10.07, 1.87, 3.38], [1.24, 9.5, 5.36], [7.59, 7.13, 10.94], [0.78, 9.14, 1.3], [0.23, 12.17, 9.03], [0.18, 5.95, 1.26], [6.24, 0.08, 1.42], [9.66, 0.92, 2.12], [9.15, 2.46, 2.15], [7.91, 6.93, 0.73], [7.29, 3.22, 3.75], [10.55, 11.09, 9.84], [4.47, 7.0, 0.57], [0.94, 12.19, 7.09], [10.39, 4.69, 2.15], [4.64, 2.81, 11.47], [6.51, 4.34, 12.01], [8.26, 11.29, 0.65], [9.26, 3.1, 7.43], [0.22, 3.49, 1.55]], "N": [[2.32, 2.06, 2.11], [7.55, 5.05, 9.43], [0.15, 1.95, 10.76], [3.76, 0.59, 0.23], [5.99, 5.18, 11.77], [1.52, 11.45, 11.12], [5.36, 7.11, 9.87], [9.94, 1.87, 2.37]], "O": [[10.53, 1.0, 7.16], [10.88, 4.37, 10.66], [10.01, 6.95, 11.12], [10.88, 12.03, 4.72], [10.43, 10.7, 2.33], [8.46, 8.92, 2.14], [11.03, 8.18, 2.04], [9.88, 9.38, 12.21]], "Si": [[3.54, 9.43, 0.9], [2.59, 5.14, 3.03], [7.46, 7.91, 7.48], [7.47, 3.29, 9.79], [8.22, 5.97, 4.3], [6.01, 3.73, 4.34], [11.17, 10.67, 3.8], [4.53, 1.37, 11.08], [7.84, 2.36, 11.86], [5.78, 9.38, 0.2], [3.19, 8.94, 3.18], [11.6, 7.41, 3.41], [10.11, 5.99, 6.83], [1.71, 3.56, 1.54], [2.02, 6.49, 5.86], [11.4, 9.77, 7.13], [2.48, 8.65, 8.99], [3.75, 3.1, 8.34], [6.64, 6.1, 10.49], [7.81, 5.62, 7.8], [2.77, 4.7, 9.64], [1.29, 10.09, 3.98], [7.23, 8.0, 1.51], [2.25, 0.38, 6.51], [8.64, 4.06, 5.89], [11.56, 3.14, 9.74], [5.73, 8.85, 10.12], [8.88, 7.64, 5.72], [1.12, 9.82, 10.54], [6.66, 0.55, 10.59], [6.27, 7.04, 3.4], [10.68, 8.81, 5.11], [0.85, 6.28, 12.18], [6.4, 10.97, 4.07], [1.07, 4.31, 6.11], [7.93, 9.15, 9.41], [2.59, 11.52, 0.31], [1.75, 7.14, 3.6], [11.22, 9.78, 9.48], [5.94, 0.91, 6.84], [5.27, 8.93, 4.45], [10.36, 5.47, 3.42], [4.21, 6.29, 6.81], [4.75, 1.95, 5.06], [11.0, 4.32, 5.35], [4.11, 11.96, 7.78], [6.83, 11.5, 0.31], [1.52, 8.49, 0.17], [3.14, 1.15, 9.32], [4.9, 5.21, 2.89], [0.95, 8.09, 7.35], [10.29, 11.85, 6.29], [3.81, 6.7, 9.13], [6.03, 4.67, 6.53], [2.41, 12.01, 4.34], [1.15, 1.28, 3.14], [9.94, 9.3, 1.61], [4.63, 5.52, 0.55], [2.58, 4.69, 11.95], [0.78, 4.48, 8.42], [6.01, 2.85, 8.05], [9.94, 2.05, 8.32], [11.77, 6.46, 8.42], [2.8, 2.65, 6.23], [3.9, 1.43, 1.74], [5.28, 8.37, 6.7], [4.56, 0.19, 3.58], [7.78, 12.07, 5.72], [8.86, 1.17, 10.11], [4.39, 9.76, 8.37], [11.26, 5.99, 10.64], [1.05, 0.59, 10.1], [9.77, 8.55, 10.78]]}}, "density": {"method": "It's an input.", "g_per_cm3": 2.11}, "pressure": {"method": "The static pressure at that density, in r²SCAN+rVV10 by our DFT code.", "known_error": "It was within 1.5 GPa of VASP's in 19 films. It depends on the quench, and isn't a prediction of a deposited film's stress.", "gpa": 1.3}, "thermal_conductivity": {"method": "Calculated by the harmonic theory of Allen and Feldman, in r²SCAN+rVV10 without spin, by our plane-wave PAW DFT code. That relaxed the cell's atoms again at its volume, to 0.003 eV/Å, and found its force constants by perturbation theory, at 500 eV and the k-point (¼, ¼, ¼). They were interpolated to 4×4×4 wavevectors. The long-ranged forces of the Born charges are left out in this cell, where the filled and empty levels at that k-point, which may be a defect's, lie within 0.5 eV, and the levels there are smeared by 0.05 eV. A mode's diffusivity sums its couplings to the others by the heat flux, and we gave that sum's delta function a Gaussian's standard deviation of 1.2 meV, which is four spacings of the lower half of the modes. The modes have Bose–Einstein statistics, and the structure is frozen at every temperature. Anharmonicity, the long free paths of sound waves, any electrons' heat and a film's interfaces are left out.", "known_error": "It failed its check, and can read far too low. For 17 films of silicon nitride, silicon and carbon at room temperature, it gave a median 0.7 of the measured value, and 0.4 to 1.0 for eight in ten. It told them apart no better than one constant does. Hydrogenated silicon came out at a third of the measured value, and a bulk diamond-like carbon at under a tenth. Three carbon films read 0.8 to 1.5 at room temperature, and 0.4 to 0.9 at 100 K.", "at_300_k_w_per_m_k": 0.559, "along_x_y_and_z_at_300_k_w_per_m_k": [0.575, 0.559, 0.543], "by_temperature_w_per_m_k": {"100 K": 0.339, "150 K": 0.44, "200 K": 0.5, "250 K": 0.536, "300 K": 0.559, "400 K": 0.586, "500 K": 0.599, "600 K": 0.607}}, "notes_on_the_results": {"caution": ["Some or all of this glass's cells have partly unmixed, into domains about as wide as a cell. So the values can depend on the cell's size, and needn't be a uniform glass's."]}, "run_times": ["r²SCAN+rVV10 relaxation, perturbation theory and Allen–Feldman sums in our DFT code (117 atoms): 1,590 s on 16 vCPUs (AMD EPYC)."]}